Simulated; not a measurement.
{"fragment": "SiH2I2", "formula": "SiH2I2", "covered_by": "N(CH3)2*, 5 in the cell, or 4.0 a nm²", "face": "tetragonal WSi₂(112)", "about": "Part of a network of reactions for the thermal atomic layer deposition of WSi2 on itself. The slab was cut from the crystal at rev-vdW-DF2's lattice (a = 3.226, c = 7.858 Å), and is 8.4 Å thick, with its lowest 57% of atoms held and Si outermost. In rev-vdW-DF2 it had the lowest surface energy of 19 endings of 9 low-index faces that aren't polar, each in its smallest cell, at chemical potentials midway between those of the film's equilibria with its two neighbouring solids. In rev-vdW-DF2's tests of this slab with Cl, CO and an adatom, a finer k-mesh than the energies' moved an energy of adsorption by up to 0.005 eV (0.3%), a wider cell (where the site was the same) by 0.04 eV (2.4%), and more held layers by 0.09 eV (5.5%), where the percentages are of those energies' mean size. Its outer atoms shift off their symmetric places, in patterns that lie within 0.02 eV a cell of one another. The film is taken to be this form of the crystal, though it may grow in another, or be amorphous.", "method": "Plane-wave PAW DFT in our DFT code. rev-vdW-DF2 made the structures and vibrations, from starts that learned potentials proposed, and r²SCAN+rVV10, optB88-vdW and RPBE are single points on those structures. optB88-vdW is close kin to rev-vdW-DF2, so their agreement shows little. RPBE has no dispersion, so it binds large fragments too weakly, to the slab and to each other. A star marks what is adsorbed. Energies are electronic, with no zero-point energy unless they say so. PET-MAD ran with D3 dispersion. The slab is W24Si60, with its lowest 48 atoms held, in a cell of 1.24 nm² by 27.5 Å, with a dipole correction. Its k-mesh is 2×2 shifted for structures and 3×3 for energies, which are extrapolated from a Gaussian smearing of 0.2 eV. Each energy had a search for lower electronic states. rev-vdW-DF2's also tested for a magnet, and the other methods have spin only where it found one. In a bond or a structure the slab's atoms are marked (s) and the layer's (l), and z is from the slab's highest atom under the layer alone. Atoms count as bonded within 1.22 times the sum of their covalent radii plus 0.1 Å, and hollows of different stacking aren't told apart. Wavenumbers are with the slab held still, so by the reduced mass the stretch of a bond to one of its atoms is too low, by up to about half where that atom is much the lighter. The layer is held still too, so the stretch of a heavy atom's bond to one of its light atoms can be several times too low. The layer's copies are spectators, and whatever the equation names is added to them. Every structure has that same count, which stay whole on the slab but are arranged anew, and its energy is taken against the layer alone, as its own search arranged it, which needn't be the lowest way. What is added can squeeze the spectators into the rest of a small cell, which can cost more than on a wide face at this coverage. Only a metal atom that is added, bare or in a complex, may bond to spectators, and not if one of its ligands is their like. Any other bond to one counts as another species, and so as another step. Whether such a layer would form, or last at a process's temperature, isn't tested here.", "the_layer_alone_in_rev-vdW-DF2": {"copies_by_their_bonds": {"N to 1 Si": 5}}, "known_errors": ["Against 9 binding energies of H, O and small molecules on Ru, Rh and Ir, derived from measurements, the mean absolute error was 0.33 eV (29% of the mean size) in rev-vdW-DF2, 0.49 (43%) in r²SCAN+rVV10, 0.33 (29%) in optB88-vdW and 0.29 (25%) in RPBE. In rev-vdW-DF2, all of them were too strong. RPBE's error is mostly that of NH₃ and two alkanes, which it binds too weakly or not at all. In rev-vdW-DF2, 7 differences between them of over 0.2 eV (0.61 on average) were 25% off, and 100% had the right sign. So rev-vdW-DF2 missed our pass mark (0.2 eV and 25%, with differences under 50% off and 85% right in sign). Trends between faces are barely tested. No measured case had a halogen, a precursor or a large ligand, or was on Mo or a compound.", "That check is of clean faces. Among spectators only two values were checked, water's binding among O on Ru and CO's barrier to burning among O on Rh (with 0.44 of a layer, against the measured 0.5), and the mean absolute error was 0.18 eV (20% of the mean size) in rev-vdW-DF2, 0.33 (37%) in r²SCAN+rVV10, 0.18 (21%) in optB88-vdW and 0.27 (30%) in RPBE. These are too few for a pass.", "A lower arrangement may exist. A fragment that is no step's reactant has seldom had such a start.", "Of 161 random states and tops on covered faces, a search twice as long from another seed found one lower by over 0.1 eV for 29 (18%), by 1.12 eV at most, and only a higher one for 25. It found one for 1 of the 2 that had none.", "In 14 random cases with no spin in the narrower cells, VASP's r²SCAN+rVV10 gave the saddles' heights over their two ends within 0.008 eV of this program's on average (1.0% of their mean size), and 0.04 eV at worst."], "search": "The learned potential PET-MAD relaxed 56 starts, and then 32 changes to the lowest. The starts brought the free molecule down onto the layer or into a hole in it, or took its poses from the clean face, so a lower form may lie behind a barrier. Some were set aside, as one of the slab's atoms left its site (1 start). Another learned potential relaxed the lowest again. DFT relaxed 4 of the proposed structures.", "reaction": "SiH2I2(g) → SiH2I2*", "its_energy_eV": {"covered": {"rev-vdW-DF2": -0.38, "r²SCAN+rVV10": -0.42, "optB88-vdW": -0.52, "RPBE": 0.25, "range": "0.77 eV, 196% of their mean size (0.14 eV without RPBE)", "signs": "differ, but only by RPBE's"}, "clean": {"rev-vdW-DF2": -0.63, "r²SCAN+rVV10": -0.66, "optB88-vdW": -0.7, "RPBE": 0.18}}, "rise_from_the_clean_face_eV": {"rev-vdW-DF2": 0.26, "r²SCAN+rVV10": 0.24, "optB88-vdW": 0.18, "RPBE": 0.06, "range": "0.20 eV, 108% of their mean size (0.08 eV without RPBE)", "signs": "agree"}, "in_rev-vdW-DF2": {"bonded": "it lies clear of the slab", "bonded_on_the_clean_face": "no bond to the slab", "bonds_to_the_slab_Å": "none, and the nearest contact is 4.79 Å", "own_bonds_Å": {"I1–Si2": 2.45, "Si2–H3": 1.49, "Si2–H4": 1.49, "Si2–I5": 2.45}, "bader_charge_e": 0.01, "bader_charges_e": {"I1": -0.52, "Si2": 2.28, "H3": -0.62, "H4": -0.62, "I5": -0.5}, "work_function_eV": {"the_layer_alone": 3.69, "with_it": 3.78}, "wavenumbers_cm-1": "11 14 20 22 26 49 82 311 377 475 639 761 892 2172 2200", "to_the_nearest_spectators_Å": ["H4–H(l) 2.43", "H4–H(l) 2.51", "I5–H(l) 3.24"], "structure_Å": "I1 0.00 0.00 6.60; Si2 0.88 2.00 5.49; H3 0.95 3.10 6.49; H4 -0.02 2.33 4.36; I5 3.14 1.64 4.59; H(l) -1.20 3.21 2.42; H(l) -1.98 1.21 3.27; H(l) 4.19 -0.89 2.86"}, "run_times": ["a search for a fragment's layers with the learned potential PET-MAD (165 atoms): 5,395 s on 16 vCPUs (AMD EPYC).", "anneals by molecular dynamics, and relaxations with a learned potential, and not DFT (129 atoms): 86 s on one shared H100.", "relaxations with a learned potential, and not DFT, 2 runs (129 to 134 atoms): 1 to 5 s each on one shared H100.", "rev-vdW-DF2 relaxation of a slab in our DFT code, 8 runs (129 to 134 atoms): 134 to 363 s each on 16 vCPUs (AMD EPYC).", "rev-vdW-DF2 single point on a slab in our DFT code, with a search for lower electronic states, 4 runs (129 to 134 atoms): 40 to 697 s each on 16 vCPUs (AMD EPYC).", "a search for a fragment's poses with the learned potential PET-MAD (89 atoms): 413 s on 16 vCPUs (AMD EPYC).", "a search for a fragment's poses among spectators with the learned potential PET-MAD (134 atoms): 552 s on 16 vCPUs (AMD EPYC).", "r²SCAN+rVV10 single point on a slab in our DFT code, with a search for lower electronic states, 2 runs (129 to 134 atoms): 128 to 189 s each on 16 vCPUs (AMD EPYC).", "optB88-vdW single point on a slab in our DFT code, with a search for lower electronic states, 2 runs (129 to 134 atoms): 52 to 87 s each on 16 vCPUs (AMD EPYC).", "RPBE single point on a slab in our DFT code, with a search for lower electronic states, 2 runs (129 to 134 atoms): 35 to 77 s each on 16 vCPUs (AMD EPYC, Intel Xeon).", "rev-vdW-DF2 force constants of an adsorbate by finite differences in our DFT code (134 atoms): 1,100 s on 16 vCPUs (Intel Xeon)."]}